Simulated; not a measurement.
{"formula": "Y6InAl5", "space_group": "Immm", "property": "relaxed structure and formation energy", "method": {"name": "r²SCAN", "program": "dft", "known_error": "On alloys and other crystals with few anions or none in our tests, it missed measured formation enthalpies by 0.05 eV per atom and volumes by 1.5% on average. Its competing phases and elements may have used any of our builds. Put on one zero, their energies agreed within 0.13 meV per atom in nine of ten, but about one magnetic run in fifty ended in another state."}, "notes": ["A learned potential took the relaxation's first steps, and DFT finished it. No distortion of lower symmetry was looked for, except any that an order of spins or orbitals brings, so the crystal may be unstable against one.", "The hull is built from a list of measured and predicted phases of these elements, in the same method. Most of those were relaxed by a learned potential and then loosely by DFT, which in a few left the potential's cell as it was.", "In our tests the cohesive energies of 22 transition metals missed by 0.4 eV per atom on average, and a compound carries its elements' errors in proportion.", "The states at the Fermi level are averaged over about 0.1 eV.", "A label such as Y1 counts that element's sites, in the structure's order.", "The formation energy is relative to hcp Y (ferromagnetic in r²SCAN, unlike the real metal; the moments lower that metal by about 40 meV per Y atom), tetragonal In and fcc Al.", "Our list of phases has no other structure of this formula, so none was compared."], "structure": {"cell": {"a": 5.144, "b": 7.237, "c": 15.428}, "sites": [["Y", "4g", 0, 0.2552, 0], ["Y", "8l", 0, 0.2475, 0.3311], ["In", "2b", 0, 0.5, 0.5], ["Al", "2c", 0.5, 0.5, 0], ["Al", "4i", 0, 0, 0.1648], ["Al", "4j", 0.5, 0, 0.3335]], "relaxed_in": "r²SCAN", "before_relaxation": {"source": "a calculated one from the Alexandria database", "space_group": "Immm", "cell": {"a": 5.147, "b": 7.255, "c": 15.453}, "sites": [["Y", "4g", 0, 0.2559, 0], ["Y", "8l", 0, 0.2472, 0.331], ["In", "2b", 0, 0.5, 0.5], ["Al", "2c", 0.5, 0.5, 0], ["Al", "4i", 0, 0, 0.1646], ["Al", "4j", 0.5, 0, 0.3333]]}}, "values": {"formation_energy_eV_per_atom": -0.458, "energy_above_hull_meV_per_atom": 58, "cohesive_energy_eV_per_atom": 4.21, "band_gap_eV": 0.0, "states_at_fermi_level_per_eV_per_atom": 0.34, "unenhanced_sommerfeld_coefficient_mJ_per_K2_per_mol_of_atoms": 0.81, "density_g_per_cm3": 4.53, "volume_Å3_per_atom": 23.93, "magnetic_order": "none", "dimensions_of_bonding": 3, "is_polar": false, "nearest_neighbours_Å": {"Y–Al": 3.12, "Y–In": 3.17}, "neighbours": {"Y1": "6 Al (4 at 3.12 and 2 at 3.14 Å), 2 In at 3.17 Å and 6 Y (1 at 3.54, 4 at 3.66 and 1 at 3.69 Å)", "Y2": "7 Al (4 at 3.13 and 3 at 3.16 Å), 1 In at 3.18 Å and 6 Y at 3.58 to 3.66 Å", "In": "8 Y (4 at 3.17 and 4 at 3.18 Å)", "Al1": "8 Y (4 at 3.12 and 4 at 3.16 Å)", "Al2": "8 Y (2 at 3.13, 2 at 3.14 and 4 at 3.16 Å)", "Al3": "8 Y (2 at 3.12 and 6 at 3.13 Å) [cube]"}, "shortest_distances_of_other_pairs_Å": {"In–Al": 3.62, "Al–Al": 3.62}, "lowest_mixture_of_other_formulas": [{"formula": "YAl", "space_group": "Pbcm", "share_of_atoms": 0.667, "formation_energy_eV_per_atom": -0.479, "structure_is_by_analogy": true}, {"formula": "Y3In2", "space_group": "I4/mcm", "share_of_atoms": 0.208, "formation_energy_eV_per_atom": -0.592, "structure_is_by_analogy": true}, {"formula": "YAl2", "space_group": "Fd-3m", "share_of_atoms": 0.125, "formation_energy_eV_per_atom": -0.581, "structure_is_from": "the Materials Project"}], "energy_above_that_mixture_meV_per_atom": 58}, "notes_on_the_results": {"notes": ["The relaxed crystal is itself among the listed phases, one from Alexandria.", "No lower state came from starting with parallel spins."]}, "run_times": {"relaxation_and_ground_state": ["The learned potential PET-MAD, first guess at the structure, which DFT may not use (12 atoms): 9 s on 4 vCPUs (AMD EPYC).", "r²SCAN single point, 4 runs (12 atoms): from 11 s (135 k-points, light settings) to 20 s (135 k-points, spin-polarised, light settings) on 4 vCPUs (AMD EPYC), summing to 66 s.", "r²SCAN single point (12 atoms, 320 k-points): 8 s on 16 vCPUs (AMD EPYC).", "r²SCAN relaxation (12 atoms, 135 k-points, 4 steps): 8 s on 16 vCPUs (AMD EPYC).", "r²SCAN single point with band energies (12 atoms, 160 k-points, bands at 162 k-points): 12 s on 16 vCPUs (AMD EPYC).", "Together these used 12 vCPU-minutes."]}}